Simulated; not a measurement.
{"formula": "VO(PO4)", "space_group": "P4/n", "property": "point defect", "of": {"defect": "Co on V's site"}, "method": {"name": "HSE06 supercell at one k-point, with the atoms held where r²SCAN+rVV10 left them after a search in PBEsol, and corrected for its size", "program": "VASP 6.6.1, with our DFT code for the band gap and the permittivities, and pydefect 0.10.1 for the correction", "known_error": "Twelve levels of V to Ni in five semiconductors, none an oxide or halide, lay 0.2 eV too near the valence band on average and up to 0.75."}, "notes": ["Charges from +2 to −4 were calculated, in a supercell of 84 atoms whose images lie 9.7 Å apart. There, at one mean-value k-point, away from Γ, VASP relaxed 37 defect structures with PBEsol, and then, with r²SCAN+rVV10, the best at each charge that the defect held. A relaxation stops, often at its first step in the second functional, once it is predicted to gain under 4 meV more in the first or 8 meV in the second, and that gain is counted. One that runs out of steps may have up to 50 meV left. The size correction (after Kumagai and Oba) uses a static permittivity of 3.8 to 18.3 by axis.", "Only the nearest neighbours are listed, so longer bonds may be left out.", "In such a compound of V, HSE06's gap may be too wide as well as too narrow, and the levels' depths err with it.", "The remaining notes are on the crystal's structure and ground state.", "The gap in r²SCAN+rVV10 is typically 20 to 30% too narrow, by our tests."], "caution": "Some of these results are doubtful; see the notes after them.", "structure": {"origin_choice": 2, "cell": {"a": 6.16, "c": 4.156}, "sites": [["V", "2c", 0.25, 0.25, 0.1235], ["P", "2a", 0.25, 0.75, 0], ["O", "2c", 0.25, 0.25, 0.7458], ["O", "8g", 0.0486, 0.7272, 0.7845]], "relaxed_in": "r²SCAN+rVV10", "starting_structure": "a calculated one from the Materials Project"}, "values": {"host_band_gap_eV": 3.1, "stable_charges": [1, -1, -2], "transition_levels": [{"charges": "+1/-1", "above_valence_band_eV": 1.01, "below_conduction_band_eV": 2.09}, {"charges": "-1/-2", "above_valence_band_eV": 2.15, "below_conduction_band_eV": 0.95}]}, "ground_state": {"method": "r²SCAN+rVV10", "program": "our DFT code", "energy_above_hull_meV_per_atom": 21, "magnetic_order": "none"}, "notes_on_the_results": {"notes": ["VASP then ran HSE06 on six of the defect's structures and on the perfect cell, with the atoms held. Those are the states that were stable in r²SCAN or might become so, with any other spin that lay lowest in PBEsol but that neither of the two could hold, and the hybrid hasn't tested any other charge. The valence-band top is the perfect cell's highest level, moved by r²SCAN's step from its k-point to the true top, and the gap of 3.1 eV is HSE06's by our DFT code.", "As the Fermi level rises through the gap, the defect's charge goes from +1 to −1, then −2. (+1/−1) lies 1.01 eV above the valence-band top and 2.09 eV below the conduction-band bottom. It takes more than one electron at once (negative U), and there the charge 0 lies 0.22 eV higher. (−1/−2) lies 2.15 eV above the valence-band top and 0.95 eV below the conduction-band bottom.", "Counting from the valence-band top, the study from r²SCAN+rVV10's energies, in the same gap, has (+1/0) at 0.00 eV; (0/−1) at 1.41 eV; (−1/−2) at 2.40 eV.", "At a charge of −2, with four unpaired electrons and 79% of the atoms' spin on one Co, it has 5 O at 1.71 to 1.99 Å, where V had 5 O at 1.57 to 1.88 Å. At a charge of −1, with five unpaired electrons and 67% of the atoms' spin on one Co, it has 5 O at 1.72 to 1.93 Å, where V had 5 O at 1.57 to 1.88 Å. At a charge of +1, with five unpaired electrons and 66% of the atoms' spin on one Co, it has 5 O at 1.74 to 1.99 Å, where V had 5 O at 1.57 to 1.88 Å (of which 1 O is now 2.24 Å away), and lies 0.7 Å off the site, and one O atom has moved 1.1 Å off its site, and two O have formed a bond of 1.35 Å.", "In HSE06 some of the charge is in a band at a charge of +2, so that state is left out.", "At a charge of −2, HSE06 leaves a force of 1.5 eV/Å, net of any in the perfect cell, on an atom, so that state might gain up to some tenths of an eV by relaxing.", "Where Co has a partly filled d or f shell, its levels are less sure, since its structures and spins come from semilocal functionals, and a hybrid too can misplace such a shell. At a charge of +1 a state with three unpaired electrons lay lowest in PBEsol, but had some of its charge in a band. So the one that was kept, with five unpaired electrons, may be an excited state, and that charge more stable than it seems.", "These further numbers aren't settled. Another state at a charge of +1 isn't counted, since a carrier is held only weakly or loosely, and a distortion that wasn't calculated might trap it. If it is counted, then by HSE06's own states, at +2, +1, 0, −1 and −2, the uncounted state at a charge of +1 misses being stable by 1.07 eV. The energy of so spread a hole depends on the cell. At its one k-point, the perfect crystal's highest filled level lies 0.08 eV below the valence-band top, and the hole gains up to 0.14 eV by exchange with itself.", "The remaining notes are on the crystal's structure and ground state.", "The crystal lies 21 meV per atom above another structure of this formula, one from the Materials Project in space group P4/n too but with its atoms arranged differently."]}, "run_times": {"this_property": ["Our DFT code, r²SCAN single point, 2 runs (14 atoms): 7 s (54 k-points) and 11 s (216 k-points) on 4 vCPUs (AMD EPYC).", "Our DFT code, r²SCAN single point with band energies, 3 runs (14 atoms): from 6 s (54 k-points, bands at 6 k-points) to 12 s (54 k-points, bands at 67 k-points) on 4 vCPUs (AMD EPYC), summing to 28 s.", "Our DFT code, HSE06 single point with band energies (14 atoms, 54 k-points, bands at 1 k-point): 34 s on 16 vCPUs (AMD EPYC).", "Our DFT code, r²SCAN DFPT Γ-point phonons, permittivity and Born charges with their ground state (14 atoms, 90 k-points, further k-points of its own for the field's response): 34 s on 16 vCPUs (AMD EPYC).", "pydefect, finite-size charge corrections, 45 runs: 2 to 3 s each on 4 vCPUs, summing to 1.7 min.", "Its runs, timed or not, include those on the perfect crystal, and the semilocal search for the defect's structures."]}}